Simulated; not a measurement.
{"formula": "BaCa2RhO5", "space_group": "Immm", "property": "Bader charges", "method": {"name": "r²SCAN, with Bader's analysis of the density", "program": "our DFT code", "known_error": "In our tests on over 100 crystals, our DFT code's and VASP's mean charges of an element differed by 0.01 e in the median, and by about 0.3 e at most, in perchlorates, where our DFT code's match a calculation with all the electrons."}, "notes": ["Sites are numbered by element in the order of the structure's list, and are given only where an element's atoms differ by 0.05 e or more.", "A range is over the atoms of one site, which the magnetic order or its distortion makes unlike.", "A Bader charge is not an oxidation state: in a salt it's usually smaller, and in an alloy it also counts how the atoms share the space.", "Our own script averages the atoms' charges, and gives any maximum of the density on a bond between two like atoms of a non-metal or metalloid to those atoms.", "The remaining notes are on the crystal's structure and ground state.", "r²SCAN can choose the wrong magnetic order, or give one to a crystal that really has none."], "caution": "The crystal's structure or ground state is in some doubt; see the notes after the results.", "structure": {"cell": {"a": 3.774, "b": 5.823, "c": 11.277}, "sites": [["Ba", "2a", 0, 0, 0], ["Ca", "4j", 0.5, 0, 0.2862], ["Rh", "2c", 0.5, 0.5, 0], ["O", "2d", 0.5, 0, 0.5], ["O", "8l", 0, 0.2344, 0.3648]], "relaxed_in": "r²SCAN", "starting_structure": "a calculated one, made by putting other elements into a structure from the Materials Project or the Crystallography Open Database and relaxing it with the learned potential PET-OMat"}, "values": {"mean_charges_e": {"Ba": 1.56, "Ca": 1.56, "Rh": 1.58, "O": -1.25}, "charges_of_unlike_sites_e": {"O1": {"from": -1.09, "to": -1.04}, "O2": -1.3}, "mean_basin_volumes_Å3": {"Ba": 22.9, "Ca": 11.7, "Rh": 10.4, "O": 13.4}}, "ground_state": {"method": "r²SCAN", "program": "our DFT code", "energy_above_hull_meV_per_atom": 17, "magnetic_order": "antiferromagnetic"}, "notes_on_the_results": {"notes": ["The remaining notes are on the crystal's structure and ground state.", "In its magnetic order, a distortion shifts atoms by up to 0.02 Å, which is averaged out in the structure that is given.", "Without a U, the gap in r²SCAN of a compound with moments on an open d shell can be several times too narrow.", "The ground state leaves out spin–orbit coupling, which is strong on Rh, and can change or remove the moments, and with them the order and any gap."]}, "run_times": {"this_property": ["Our DFT code, r²SCAN single point with Bader charges (36 atoms, 100 k-points, spin-polarised): 85 s on 16 vCPUs (AMD EPYC)."]}}